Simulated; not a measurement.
{"formula": "Sr2CuO2F", "space_group": "R-3m", "property": "Bader charges", "method": {"name": "r²SCAN, with Bader's analysis of the density", "program": "our DFT code", "known_error": "In our tests on over 100 crystals, our DFT code's and VASP's mean charges of an element differed by 0.01 e in the median, and by about 0.3 e at most, in perchlorates, where our DFT code's match a calculation with all the electrons."}, "notes": ["A Bader charge is not an oxidation state: in a salt it's usually smaller, and in an alloy it also counts how the atoms share the space.", "Our own script averages the atoms' charges, and gives any maximum of the density on a bond between two like atoms of a non-metal or metalloid to those atoms.", "The remaining notes are on the crystal's structure and ground state.", "r²SCAN binds monovalent Cu in oxides too weakly against divalent Cu and the metal, by about 0.1 eV for each Cu atom in our test against measurement. So it makes Cu₂O unstable against CuO and Cu, though the real one is stable.", "r²SCAN puts Cu's and Ag's filled d levels too high, so such a compound's gap is typically 0.8 to 1.5 eV too narrow, and can close."], "structure": {"cell": {"a": 3.944, "c": 24.417}, "sites": [["Sr", "6c", 0, 0, 0.2318], ["Cu", "3a", 0, 0, 0], ["O", "6c", 0, 0, 0.0736], ["F", "3b", 0, 0, 0.5]], "relaxed_in": "r²SCAN", "starting_structure": "a calculated one from the Open Quantum Materials Database"}, "values": {"mean_charges_e": {"Sr": 1.6, "Cu": 0.44, "O": -1.38, "F": -0.89}, "mean_basin_volumes_Å3": {"Sr": 18.2, "Cu": 23.1, "O": 16.8, "F": 16.6}}, "ground_state": {"method": "r²SCAN", "program": "our DFT code", "energy_above_hull_meV_per_atom": 92, "magnetic_order": "none"}, "run_times": {"this_property": ["Our DFT code, r²SCAN single point with Bader charges (6 atoms, 432 k-points): 7 s on 4 vCPUs (AMD EPYC)."]}}